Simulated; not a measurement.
{"formula": "Ba8NiAu3", "space_group": "C222", "property": "electric field gradients and quadrupole couplings", "method": {"name": "r²SCAN", "program": "our DFT code", "known_error": "These runs use's own PAW data, which differ from the ground state's."}, "notes": ["The gradients are for atoms at rest. Vzz is the tensor's principal value of largest size. A coupling is the size of eQVzz/h, for the isotope's tabulated quadrupole moment Q (Stone, IAEA, INDC(NDS)-0833, 2021). A site's number counts its element's sites in the structure's order.", "Spin–orbit coupling is left out, which can move the gradients at and beside Au. In our tests it moved some heavy elements' by next to nothing, and Bi's in Bi₂Se₃ by over half."], "caution": "Some of these results are doubtful; see the notes after them.", "structure": {"cell": {"a": 9.223, "b": 13.513, "c": 9.317}, "sites": [["Ba", "4g", 0, 0.2288, 0], ["Ba", "4h", 0, 0.242, 0.5], ["Ba", "8l", 0.2346, 0.0088, 0.2386], ["Ni", "2a", 0, 0, 0], ["Au", "2d", 0, 0, 0.5], ["Au", "4k", 0.25, 0.25, 0.2497]], "relaxed_in": "r²SCAN", "starting_structure": "a calculated one from the Alexandria database"}, "values": {"sites": {"Ba1": {"Vzz_1e21_V_per_m2": -6.01, "asymmetry": 0.7, "isotope": "137Ba", "quadrupole_coupling_size_MHz": 34.3, "highest_NQR_line_MHz": 18.5}, "Ba2": {"Vzz_1e21_V_per_m2": -6.47, "asymmetry": 0.75, "isotope": "137Ba", "quadrupole_coupling_size_MHz": 36.9, "highest_NQR_line_MHz": 20.1}, "Ba3": {"Vzz_1e21_V_per_m2": 1.77, "asymmetry": 0.63, "isotope": "137Ba", "quadrupole_coupling_size_MHz": 10.1, "highest_NQR_line_MHz": 5.36}, "Ni": {"Vzz_1e21_V_per_m2": -0.63, "asymmetry": 0.04, "isotope": "61Ni", "quadrupole_coupling_size_MHz": 2.49, "highest_NQR_line_MHz": 1.24}, "Au1": {"Vzz_1e21_V_per_m2": -1.62, "asymmetry": 0.3, "Vzz_axis": "along a", "isotope": "197Au", "quadrupole_coupling_size_MHz": 21.5, "highest_NQR_line_MHz": 10.9}, "Au2": {"Vzz_1e21_V_per_m2": -2.23, "asymmetry": 0.49, "Vzz_axis": "at 74° to its shortest bond (to Ba)", "isotope": "197Au", "quadrupole_coupling_size_MHz": 29.5, "highest_NQR_line_MHz": 15.3}}}, "ground_state": {"method": "r²SCAN", "program": "our DFT code", "energy_above_hull_meV_per_atom": 29, "magnetic_order": "none", "kind_of_order_is_decided_in_this_method": false}, "notes_on_the_results": {"notes": ["At Au1, a coarser mesh of k-points changes the gradient by 14%.", "At Au2, a coarser mesh of k-points changes the gradient by 12%.", "By Löwdin's projections in our DFT code, Au1's d orbitals hold 9.69 electrons, and dxy + dx²−y² − (dxz + dyz)/2 − dz² is −0.01, with z along the axis of Vzz; Au2's d orbitals hold 9.70 electrons, and dxy + dx²−y² − (dxz + dyz)/2 − dz² is 0.00, with z along the axis of Vzz. These counts move charge from anions to cations, so they compare only between sites with like neighbours, and to about 0.03 electron. A positive imbalance makes Vzz more positive, but uneven p orbitals, which aren't counted, often outweigh it.", "The gradient at Au1 and Au2 is less sure than the known error says. Those of linear gold(I) were 11 to 38% too small, and those of square-planar gold(III) up to 1.9 mm/s off, most of all where the measured one is near zero.", "The gradient at Ni is less sure than the known error says. In our repeats of gradients over 0.3 × 10²¹ V/m² that passed our other checks, our DFT code's and VASP's sizes differed by over a quarter at 17 of 48 sites of Ni, against 4% of the sites of most other elements.", "At Ba1, Ba2, Ba3 and Ni, a coarser mesh of k-points may change the gradient by up to a quarter, or by 0.04 × 10²¹ V/m² where it is small."]}, "run_times": {"this_property": ["Our DFT code, r²SCAN single point with electric field gradients (12 atoms, 384 k-points): 6.0 min on 4 vCPUs (Intel Xeon).", "Our DFT code, r²SCAN single point with electric field gradients on a coarser k-mesh as a check (12 atoms, 180 k-points): 3.1 min on 4 vCPUs (Intel Xeon).", "Our DFT code, r²SCAN single point (12 atoms, 180 k-points): 38 s on 16 vCPUs (AMD EPYC).", "Together these used 46 vCPU-minutes."]}}